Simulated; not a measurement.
{"formula": "Sr2CdAs2", "space_group": "Cmc2_1", "property": "relaxed structure and formation energy", "method": {"name": "r²SCAN+rVV10", "program": "dft", "known_error": "On compounds with a large volume per atom in our tests, it missed measured formation enthalpies by 0.06 eV per atom and volumes by 1.7% on average. Its competing phases and elements may have used any of our builds. Put on one zero, their energies agreed within 0.13 meV per atom in nine of ten, but about one magnetic run in fifty ended in another state."}, "notes": ["A learned potential took the relaxation's first steps, and DFT finished it. No distortion of lower symmetry was looked for, except any that an order of spins or orbitals brings, so the crystal may be unstable against one.", "The hull is built from a list of measured and predicted phases of these elements, in the same method. Most of those were relaxed by a learned potential and then loosely by DFT, which in a few left the potential's cell as it was.", "A label such as Sr1 counts that element's sites, in the structure's order.", "Our list of phases has no other structure of this formula, so none was compared."], "caution": "Some of these results are doubtful; see the notes after them.", "values": {"formation_energy_eV_per_atom": -1.153, "energy_above_hull_meV_per_atom": 0, "cohesive_energy_eV_per_atom": 3.42, "band_gap_eV": 0.98, "gap_is_direct": true, "least_direct_gap_eV": 0.98, "density_g_per_cm3": 5.1, "volume_Å3_per_atom": 28.51, "magnetic_order": "none", "dimensions_of_bonding": 3, "is_polar": true, "nearest_neighbours_Å": {"Cd–As": 2.69, "Sr–As": 3.05}, "neighbours": {"Sr1": "5 As (1 at 3.05, 2 at 3.18 and 2 at 3.19 Å) and 2 Cd at 3.34 Å [1 more As at 4.01 Å]", "Sr2": "5 As (2 at 3.11, 1 at 3.13 and 2 at 3.27 Å) [SrAs₅ square pyramid]", "Cd": "4 As (2 at 2.69, 1 at 2.81 and 1 at 2.87 Å) and 2 Sr at 3.34 Å [CdAs₄ tetrahedron, angles 100 to 112°]", "As1": "2 Cd at 2.69 Å (111° apart) and 4 Sr (1 at 3.05, 2 at 3.11 and 1 at 3.13 Å)", "As2": "2 Cd at 2.81 and 2.87 Å (123° apart) and 6 Sr (2 at 3.18, 2 at 3.19 and 2 at 3.27 Å)"}, "shortest_distances_of_other_pairs_Å": {"Sr–Sr": 3.85}, "lowest_mixture_of_other_formulas": [{"formula": "Sr5As4", "space_group": "Cmce", "share_of_atoms": 0.584, "formation_energy_eV_per_atom": -1.361, "structure_is_by_analogy": true}, {"formula": "SrCd2As2", "space_group": "P-3m1", "share_of_atoms": 0.351, "formation_energy_eV_per_atom": -0.783, "structure_is_from": "the Materials Project"}, {"formula": "SrCd11", "space_group": "I4_1/amd", "share_of_atoms": 0.065, "formation_energy_eV_per_atom": -0.169, "structure_is_from": "the Materials Project"}], "energy_above_that_mixture_meV_per_atom": -72}, "measured": ["Measured at 150 K: a = 4.446 Å, b = 16.904 Å and c = 7.588 Å (Wang et al., Inorganic Chemistry, 2011; COD 4326004). The relaxed volume is the same. In the measured cell, the relaxed fractional coordinates put every atom within 0.02 Å of its measured place.", "Measured: volume 28.52 Å³/atom (150 K, diffraction)."], "structure": {"cell": {"a": 4.446, "b": 16.887, "c": 7.595}, "sites": [["Sr", "4a", 0, 0.0344, 0], ["Sr", "4a", 0, 0.203, 0.3416], ["Cd", "4a", 0, 0.4044, 0.1565], ["As", "4a", 0, 0.1752, 0.7485], ["As", "4a", 0, 0.437, 0.7938]], "relaxed_in": "r²SCAN+rVV10", "before_relaxation": {"source": "a measured one from the Crystallography Open Database", "space_group": "Cmc2_1", "cell": {"a": 4.446, "b": 16.904, "c": 7.588}, "sites": [["Sr", "4a", 0, 0.034, 0], ["Sr", "4a", 0, 0.2029, 0.3397], ["Cd", "4a", 0, 0.4042, 0.1566], ["As", "4a", 0, 0.1749, 0.7485], ["As", "4a", 0, 0.4371, 0.7932]]}}, "notes_on_the_results": {"notes": ["Through its 5 As, Sr1 shares edges with 6 Sr and 4 Cd, and corners with 11 Sr (Sr–As–Sr 112 to 143°) and 2 Cd. Through its 5 As, Sr2 shares edges with 4 Sr and 3 Cd, and corners with 11 Sr (Sr–As–Sr 97 to 143°) and 4 Cd. Through its 4 As, Cd shares edges with 7 Sr, and corners with 6 Sr and 4 Cd (Cd–As–Cd 111 to 123°).", "The formation energy is relative to fcc Sr (ferromagnetic in r²SCAN+rVV10, unlike the real metal; the moments lower that metal by about 8 meV per Sr atom), hcp Cd and grey As.", "The relaxed crystal is itself among the listed phases, one from the Materials Project, and the Materials Project or the COD lists a sample in its space group.", "No moments survive from a start with parallel spins.", "The band gap is direct, at Γ.", "At its size, the gap in r²SCAN+rVV10 is typically 20 to 40% too narrow, by our tests, and can be under half the real one."]}, "run_times": {"relaxation_and_ground_state": ["r²SCAN+rVV10 single point (10 atoms, 45 k-points, spin-polarised): 3 s on one H100 GPU.", "r²SCAN+rVV10 single point, 2 runs (10 atoms): 13 s (192 k-points) and 26 s (160 k-points) on 4 vCPUs.", "r²SCAN+rVV10 relaxation (10 atoms, 60 k-points, 5 steps): 24 s on 4 vCPUs (Intel Xeon 6975P-C).", "r²SCAN+rVV10 single point with band energies (10 atoms, 80 k-points, bands at 83 k-points): 16 s on 16 vCPUs (AMD EPYC).", "r²SCAN+rVV10 single point with band energies (10 atoms, 80 k-points, bands at 4 k-points): 18 s on 4 vCPUs (AMD EPYC).", "Together these used 9.7 vCPU-minutes and 3 s of an H100."]}}